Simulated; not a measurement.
{"material": "amorphous AlLaO₃ on Ga₂AsSb", "family": "amorphous insulators on silicon, germanium and other cubic channels", "design": {"channel": "Ga2AsSb", "host": "La", "guest": "Al", "share": 0.5, "nitrogen": 0}, "what": "one cell of amorphous AlLaO₃", "formula": "Al21La21O63", "method": "Quenched from the melt with the learned potential PET-MAD, which also gave the vibrations, and relaxed with its cell in r²SCAN (our DFT code). The gap with vibrations is from one snapshot, so its difference from the gap at rest is noisy. A gap is at Γ. It passes over one filled level for every 20 anions, and up to as many empty ones that are spread over fewer than ten atoms. The optical permittivity is from r²SCAN in VASP.", "check_against_measurements": {"summary": "This method failed its check, against internal photoemission from one group on 12 channels and photoemission from seven groups on silicon. Between channels, a change in the insulator's conduction edge over the channel's valence edge was 0.68 eV off (root mean square), where 0.5 was allowed and predicting no change gives 0.70. A change of insulator was 0.69 eV off for electrons, against 0.64, and 0.87 for holes, against 0.92. Without silica, both were about twice as far off as predicting no change. Against internal photoemission, the conduction edges of insulators other than silica lay 0.5 eV too low on silicon, on average, and 0.5 eV too high on germanium. Barriers for holes were 0.7 eV too high on average, and Al₂O₃'s and HfO₂'s on silicon 0.9 to 2.3 eV too high. Nine of the alloy channels weren't compared, SiGe among them. The channel's gap, which the barrier for electrons subtracts, is unchecked, as are the density, the permittivity and the bonds.", "properties": {}}, "caveats": ["By our own rule, a cell is partly crystallised if its cations' strongest Bragg peak is over half a perfect crystal's. Glassy ones have 0.15 to 0.4 of it, and some lie between.", "The hybrid's gaps of these glasses can miss those of real films by about 2 eV either way. Silica's is 9.9 eV against a measured 8.9 (Afanas'ev and Stesmans, 2000)."], "quench_ps": 14.1, "partly_crystallised": false, "density_g_cm3": 4.745, "optical_permittivity_zz": 3.444, "gap_ev": {"r2scan": 4.089, "hse06": 5.112, "dielectric_dependent_pbe0": 6.223, "dielectric_dependent_pbe0_with_vibrations": 5.99}, "cations": {"Al": {"anions_around": 4.048, "median_bond_angstrom": 1.761}, "La": {"anions_around": 6.667, "median_bond_angstrom": 2.49}}, "largest_force_left_ev_angstrom": 0.033, "structure_from_learned_potential": {"lattice_angstrom": [[11.598, 0.0, 0.0], [0.0, 11.598, 0.0], [0.0, 0.0, 11.598]], "sites_fractional": [["O", 0.9738, 0.9786, 0.262], ["Al", 0.3738, 0.913, 0.5636], ["Al", 0.2954, 0.124, 0.7575], ["La", 0.5336, 0.8493, 0.329], ["Al", 0.4474, 0.6119, 0.8271], ["O", 0.1864, 0.2211, 0.4514], ["O", 0.5531, 0.1338, 0.9188], ["Al", 0.6629, 0.1922, 0.3375], ["O", 0.4243, 0.7535, 0.8726], ["O", 0.4514, 0.6112, 0.6775], ["Al", 0.1537, 0.7153, 0.5536], ["O", 0.9968, 0.0252, 0.0397], ["O", 0.2601, 0.8194, 0.5509], ["Al", 0.4697, 0.3162, 0.2096], ["O", 0.7802, 0.8971, 0.1433], ["O", 0.7642, 0.5042, 0.5191], ["O", 0.9467, 0.9834, 0.8129], ["O", 0.7771, 0.4746, 0.274], ["O", 0.7653, 0.6809, 0.0115], ["Al", 0.1143, 0.7425, 0.1243], ["O", 0.3528, 0.4047, 0.4929], ["O", 0.5791, 0.5421, 0.8798], ["Al", 0.2292, 0.2527, 0.3063], ["O", 0.7844, 0.0838, 0.9524], ["O", 0.6459, 0.0426, 0.3424], ["O", 0.3508, 0.505, 0.8828], ["O", 0.1107, 0.6149, 0.6579], ["La", 0.2224, 0.9229, 0.3184], ["O", 0.5885, 0.7286, 0.1637], ["O", 0.9736, 0.7821, 0.0732], ["O", 0.1849, 0.392, 0.2736], ["La", 0.6164, 0.5316, 0.1179], ["La", 0.3782, 0.7796, 0.0699], ["La", 0.3438, 0.5703, 0.3194], ["O", 0.5083, 0.8573, 0.6118], ["O", 0.3898, 0.9842, 0.4313], ["O", 0.6716, 0.6762, 0.681], ["O", 0.1521, 0.1355, 0.7222], ["La", 0.1891, 0.0755, 0.0442], ["O", 0.462, 0.9526, 0.1544], ["Al", 0.0482, 0.2393, 0.7525], ["La", 0.9795, 0.1671, 0.3484], ["O", 0.9697, 0.3527, 0.1556], ["O", 0.9272, 0.7169, 0.8306], ["O", 0.3783, 0.2453, 0.7205], ["O", 0.3427, 0.7654, 0.2802], ["La", 0.6976, 0.9899, 0.5431], ["Al", 0.5388, 0.7082, 0.6013], ["O", 0.6235, 0.8798, 0.9656], ["La", 0.0126, 0.9906, 0.6333], ["La", 0.8731, 0.3804, 0.9233], ["Al", 0.9306, 0.0845, 0.9209], ["O", 0.1947, 0.6907, 0.0061], ["O", 0.5101, 0.6628, 0.4552], ["La", 0.4811, 0.9426, 0.8262], ["La", 0.1474, 0.4155, 0.5387], ["O", 0.096, 0.5855, 0.1941], ["Al", 0.6868, 0.1295, 0.8483], ["O", 0.0837, 0.7775, 0.281], ["O", 0.8025, 0.2318, 0.2845], ["La", 0.8879, 0.6581, 0.6348], ["La", 0.1421, 0.5626, 0.8582], ["O", 0.36, 0.0265, 0.6608], ["O", 0.1718, 0.6097, 0.4375], ["O", 0.0834, 0.3841, 0.7361], ["La", 0.5533, 0.4679, 0.4915], ["Al", 0.6895, 0.7951, 0.0741], ["O", 0.6218, 0.2506, 0.4733], ["O", 0.6647, 0.0204, 0.7455], ["Al", 0.0977, 0.4366, 0.153], ["O", 0.3927, 0.5766, 0.1176], ["O", 0.8924, 0.0349, 0.4754], ["Al", 0.8224, 0.3551, 0.1942], ["Al", 0.8568, 0.4897, 0.4011], ["La", 0.6187, 0.0568, 0.1072], ["Al", 0.9121, 0.6752, 0.9766], ["Al", 0.066, 0.6374, 0.3323], ["Al", 0.9306, 0.9232, 0.1277], ["O", 0.953, 0.3786, 0.4497], ["O", 0.9768, 0.54, 0.9788], ["O", 0.5087, 0.4473, 0.2792], ["La", 0.7864, 0.8637, 0.8258], ["Al", 0.6654, 0.5391, 0.7518], ["O", 0.1668, 0.1357, 0.2324], ["O", 0.4356, 0.354, 0.0635], ["La", 0.8896, 0.8413, 0.3805], ["O", 0.7031, 0.8283, 0.4349], ["O", 0.0013, 0.2152, 0.897], ["O", 0.742, 0.3762, 0.0664], ["O", 0.7194, 0.2677, 0.8062], ["Al", 0.3344, 0.466, 0.0315], ["O", 0.5903, 0.2301, 0.2098], ["O", 0.3769, 0.2385, 0.2986], ["O", 0.1901, 0.4222, 0.033], ["O", 0.3154, 0.0559, 0.891], ["La", 0.5068, 0.3285, 0.8456], ["O", 0.8338, 0.865, 0.6366], ["O", 0.6015, 0.4181, 0.6802], ["La", 0.7884, 0.3237, 0.6174], ["La", 0.3933, 0.202, 0.5087], ["O", 0.1984, 0.8908, 0.1197], ["O", 0.8117, 0.4941, 0.76], ["O", 0.0302, 0.8019, 0.5297], ["O", 0.9318, 0.6222, 0.397], ["O", 0.9371, 0.1955, 0.6598]]}, "structure_after_r2scan": {"lattice_angstrom": [[11.874, -0.234, -0.035], [-0.234, 11.277, 0.011], [-0.035, 0.011, 11.743]], "sites_fractional": [["O", 0.9651, 0.9742, 0.2676], ["Al", 0.3798, 0.9179, 0.56], ["Al", 0.2847, 0.118, 0.7517], ["La", 0.5392, 0.8507, 0.3204], ["Al", 0.4423, 0.6117, 0.831], ["O", 0.1943, 0.2138, 0.4528], ["O", 0.5543, 0.1296, 0.9182], ["Al", 0.6652, 0.1897, 0.3334], ["O", 0.4417, 0.7523, 0.8929], ["O", 0.4186, 0.6281, 0.6881], ["Al", 0.1591, 0.7197, 0.5527], ["O", 0.9855, 0.0205, 0.0406], ["O", 0.2686, 0.821, 0.5308], ["Al", 0.4714, 0.3141, 0.206], ["O", 0.7782, 0.8993, 0.1427], ["O", 0.7983, 0.5016, 0.5301], ["O", 0.9081, 0.9811, 0.8179], ["O", 0.7793, 0.4586, 0.3031], ["O", 0.7632, 0.6853, 0.9987], ["Al", 0.1122, 0.7483, 0.1261], ["O", 0.3509, 0.4099, 0.4812], ["O", 0.5701, 0.5302, 0.8652], ["Al", 0.231, 0.2525, 0.3103], ["O", 0.7888, 0.1358, 0.9541], ["O", 0.6437, 0.0374, 0.3449], ["O", 0.3463, 0.5024, 0.8914], ["O", 0.1129, 0.622, 0.6618], ["La", 0.2325, 0.931, 0.3228], ["O", 0.5915, 0.7233, 0.1536], ["O", 0.9704, 0.7757, 0.0812], ["O", 0.1839, 0.3937, 0.2812], ["La", 0.6023, 0.5316, 0.0927], ["La", 0.3696, 0.7782, 0.0778], ["La", 0.3498, 0.5637, 0.3326], ["O", 0.5097, 0.857, 0.6008], ["O", 0.398, 0.0017, 0.4351], ["O", 0.6514, 0.6729, 0.6773], ["O", 0.1419, 0.1289, 0.7236], ["La", 0.1751, 0.0873, 0.0395], ["O", 0.4846, 0.9471, 0.1453], ["Al", 0.0543, 0.2419, 0.7685], ["La", 0.9774, 0.1711, 0.3399], ["O", 0.9682, 0.3553, 0.1726], ["O", 0.9253, 0.7219, 0.8307], ["O", 0.3647, 0.2463, 0.7097], ["O", 0.3488, 0.7712, 0.2828], ["La", 0.6949, 0.9773, 0.5371], ["Al", 0.5185, 0.6995, 0.603], ["O", 0.6404, 0.8924, 0.9585], ["La", 0.9909, 0.9936, 0.6442], ["La", 0.8603, 0.3688, 0.9196], ["Al", 0.9225, 0.0853, 0.9245], ["O", 0.1871, 0.6968, 0.0057], ["O", 0.506, 0.651, 0.4579], ["La", 0.4761, 0.9492, 0.8329], ["La", 0.1604, 0.4072, 0.5434], ["O", 0.0994, 0.5878, 0.1926], ["Al", 0.6851, 0.1327, 0.8463], ["O", 0.0913, 0.783, 0.2842], ["O", 0.799, 0.219, 0.2686], ["La", 0.91, 0.6499, 0.6452], ["La", 0.1434, 0.5606, 0.8626], ["O", 0.3561, 0.0138, 0.672], ["O", 0.175, 0.6081, 0.4409], ["O", 0.1043, 0.3851, 0.7421], ["La", 0.6124, 0.4833, 0.4498], ["Al", 0.6907, 0.7983, 0.0668], ["O", 0.6323, 0.2551, 0.4649], ["O", 0.6635, 0.0223, 0.7421], ["Al", 0.1, 0.4338, 0.1604], ["O", 0.3829, 0.5724, 0.1237], ["O", 0.887, 0.0514, 0.4854], ["Al", 0.8219, 0.3589, 0.1985], ["Al", 0.882, 0.4786, 0.4099], ["La", 0.636, 0.0638, 0.1029], ["Al", 0.9103, 0.6748, 0.9738], ["Al", 0.0787, 0.6372, 0.3311], ["Al", 0.9256, 0.9178, 0.1335], ["O", 0.9692, 0.3641, 0.4523], ["O", 0.9706, 0.5357, 0.969], ["O", 0.5191, 0.4514, 0.2685], ["La", 0.7603, 0.8345, 0.8081], ["Al", 0.6582, 0.53, 0.7394], ["O", 0.164, 0.1379, 0.2307], ["O", 0.4354, 0.3511, 0.061], ["La", 0.8956, 0.8321, 0.3913], ["O", 0.7078, 0.8178, 0.4203], ["O", 0.0179, 0.2107, 0.912], ["O", 0.7475, 0.3933, 0.0734], ["O", 0.6915, 0.2785, 0.7999], ["Al", 0.3291, 0.4583, 0.0365], ["O", 0.5876, 0.229, 0.2116], ["O", 0.3745, 0.2436, 0.2943], ["O", 0.1875, 0.4108, 0.0417], ["O", 0.31, 0.0694, 0.8918], ["La", 0.4909, 0.3207, 0.8384], ["O", 0.8334, 0.8504, 0.6228], ["O", 0.5947, 0.4223, 0.6482], ["La", 0.7798, 0.3123, 0.6218], ["La", 0.4068, 0.2199, 0.5051], ["O", 0.1993, 0.8978, 0.1221], ["O", 0.8008, 0.4929, 0.7627], ["O", 0.0403, 0.8103, 0.5379], ["O", 0.948, 0.6181, 0.3947], ["O", 0.9243, 0.2128, 0.7007]]}, "run_times": ["r²SCAN and HSE06 on the channel's crystal in our DFT code (8 atoms): 91 s on 16 vCPUs (AMD EPYC).", "melt, quench and vibrations of the glass with PET-MAD, 6 runs (105 atoms): 854 to 948 s each on 4 vCPUs (Intel Xeon).", "r²SCAN relaxation of the glass in our DFT code, 6 runs (105 atoms): 147 to 746 s each on 16 vCPUs (AMD EPYC, Intel Xeon).", "levels of the glass in our DFT code, once with HSE06 and twice with dielectric-dependent PBE0, 6 runs (105 atoms): 318 to 396 s each on 16 vCPUs (AMD EPYC, Intel Xeon).", "melt and quench of the insulator on the channel with PET-MAD, 10 runs (245 atoms): 863 to 1,622 s each on 16 vCPUs (AMD EPYC, Intel Xeon).", "r²SCAN relaxation of the stack in our DFT code, 10 runs (245 atoms): 279 to 621 s each on 16 vCPUs (AMD EPYC, Intel Xeon)."]}